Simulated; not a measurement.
{"formula": "FeIr2Al3", "space_group": "P4/mmm", "property": "magnetic ground state among collinear orders", "method": {"name": "r²SCAN", "program": "dft", "known_error": "On metals of V to Ni other than oxides and halides in our tests, it told rightly whether a magnet has a net moment or is an antiferromagnet in 82 of 96, made strong magnets' net moments 14% too large on average, and gave moments to 13 of 22 that have no magnetic order. Its competing phases and elements may have used any of our builds. Put on one zero, their energies agreed within 0.13 meV per atom in nine of ten, but about one magnetic run in fifty ended in another state."}, "notes": ["The moments are spins alone, and a site's is that within a sphere whose radius is about 0.4 of its atom's shortest bond.", "The values with spin–orbit coupling rest on a further run, with no atom moved and the spins started along c. All the others leave it out.", "Moments that are too large can reverse the polarisation's sign, as they do in iron.", "r²SCAN puts the magnetic metals Cr, Fe and Co too low in energy beside many of their compounds, so one that has been made can seem unstable, most of all where that element is among its competing phases.", "In our tests r²SCAN made most magnetic metals' net moments too large, a few by over half. A weak moment can be several times too large, and even a large one may not be real."], "caution": "Some of these results are doubtful; see the notes after them.", "values": {"magnetic_order": "ferromagnetic", "kind_of_order_is_decided_in_this_method": false, "net_moment_μB_per_formula_unit": 0.11, "magnetisation_T": 0.017, "site_moments_μB": {"Fe": 0.13}, "spin_polarisation_at_fermi_level_percent": -25, "with_spin_orbit": {"net_spin_moment_μB_per_formula_unit": 0.09}, "without_it_on_the_same_k_points": {"net_spin_moment_μB_per_formula_unit": 0.08}, "list_of_orders": [{"order": "parallel spins with other moments on Fe", "energy_meV_per_magnetic_atom": 0.0}, {"order": "parallel spins", "energy_meV_per_magnetic_atom": 0}, {"order": "no moments", "energy_meV_per_magnetic_atom": 0.9}]}, "structure": {"cell": {"a": 2.939, "c": 8.853}, "sites": [["Fe", "1a", 0, 0, 0], ["Ir", "2g", 0, 0, 0.3284], ["Al", "1d", 0.5, 0.5, 0.5], ["Al", "2h", 0.5, 0.5, 0.1512]], "relaxed_in": "r²SCAN", "starting_structure": "a calculated one from the Alexandria database"}, "ground_state": {"method": "r²SCAN", "program": "dft", "energy_above_hull_meV_per_atom": 40}, "notes_on_the_results": {"notes": ["By their coarse meshes of k-points, the list's energies can be several meV off.", "The polarisation is averaged over about 0.1 eV, and is negative since it favours the minority spin.", "The magnetic order is undecided, since the lowest states are too close to rank with confidence. The values are for one of them. DFT often gives a metal weak moments that the real one lacks, so this one's may not be real.", "No state is clearly lower than this one, of those found from 13 collinear starts. The list's distances and energies, per Fe, are from rougher runs with fewer k-points, on the structure relaxed from parallel spins. With the two compared states relaxed and with the full k-points, the best other state lies 0.6 meV per Fe higher. One rougher run, whose opposed spins are slight within the atomic spheres, ended 0.1 meV per Fe below parallel spins, and isn't counted among the other states."]}}